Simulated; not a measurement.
{"formula": "Zn2In2Ga", "space_group": "P4/mbm", "property": "relaxed structure and formation energy", "method": {"name": "r²SCAN", "program": "dft", "known_error": "On alloys and other crystals with few anions or none in our tests, it missed measured formation enthalpies by 0.05 eV per atom and volumes by 1.5% on average. Its competing phases and elements may have used any of our builds. Put on one zero, their energies agreed within 0.13 meV per atom in nine of ten, but about one magnetic run in fifty ended in another state."}, "notes": ["A learned potential took the relaxation's first steps, and DFT finished it. No distortion of lower symmetry was looked for, except any that an order of spins or orbitals brings, so the crystal may be unstable against one.", "The hull is built from a list of measured and predicted phases of these elements, in the same method. Most of those were relaxed by a learned potential and then loosely by DFT, which in a few left the potential's cell as it was.", "The states at the Fermi level are averaged over about 0.1 eV.", "The formation energy is relative to hcp Zn, tetragonal In and α-Ga.", "Our list of phases has no other structure of this formula, so none was compared."], "values": {"formation_energy_eV_per_atom": 0.106, "energy_above_hull_meV_per_atom": 113, "cohesive_energy_eV_per_atom": 2.01, "band_gap_eV": 0.0, "states_at_fermi_level_per_eV_per_atom": 0.39, "unenhanced_sommerfeld_coefficient_mJ_per_K2_per_mol_of_atoms": 0.91, "density_g_per_cm3": 7.06, "volume_Å3_per_atom": 20.25, "magnetic_order": "none", "dimensions_of_bonding": 3, "is_polar": false, "nearest_neighbours_Å": {"Zn–Zn": 2.55, "Zn–Ga": 2.7, "Zn–In": 2.86}, "neighbours": {"Zn": "1 Zn at 2.55 Å, 2 Ga at 2.70 Å and 6 In (2 at 2.86 and 4 at 3.01 Å)", "In": "6 Zn (2 at 2.86 and 4 at 3.01 Å), 4 Ga at 3.32 Å and 5 In (1 at 3.39 and 4 at 3.60 Å)", "Ga": "4 Zn at 2.70 Å and 8 In at 3.32 Å [cuboctahedron]"}, "lowest_mixture_of_other_formulas": [{"formula": "ZnIn2", "space_group": "Fm-3m", "share_of_atoms": 0.6, "formation_energy_eV_per_atom": -0.011, "structure_is_from": "Alexandria"}, {"formula": "Ga", "share_of_atoms": 0.2}, {"formula": "Zn", "share_of_atoms": 0.2}], "energy_above_that_mixture_meV_per_atom": 113}, "structure": {"cell": {"a": 6.883, "c": 4.273}, "sites": [["Zn", "4g", 0.131, 0.631, 0], ["In", "4h", 0.3259, 0.8259, 0.5], ["Ga", "2a", 0, 0, 0]], "relaxed_in": "r²SCAN", "before_relaxation": {"source": "a calculated one from the Alexandria database", "space_group": "P4/mbm", "cell": {"a": 6.991, "c": 4.345}, "sites": [["Zn", "4g", 0.1308, 0.6308, 0], ["In", "4h", 0.3244, 0.8244, 0.5], ["Ga", "2a", 0, 0, 0]]}}, "notes_on_the_results": {"notes": ["No lower state came from starting with parallel spins."]}, "run_times": {"relaxation_and_ground_state": ["The learned potential PET-MAD, first guess at the structure, which DFT may not use (10 atoms): 14 s on 4 vCPUs (AMD EPYC).", "r²SCAN single point, 5 runs (10 atoms): from 8 s (48 k-points, spin-polarised) to 24 s (160 k-points, spin-polarised, light settings) on 4 vCPUs (Intel Xeon), summing to 87 s.", "r²SCAN relaxation (10 atoms, 180 k-points, 5 steps): 26 s on 4 vCPUs (Intel Xeon).", "r²SCAN relaxation (10 atoms, 400 k-points, 7 steps): 14 s on 16 vCPUs (AMD EPYC).", "r²SCAN single point with band energies (10 atoms, 216 k-points, bands at 128 k-points): 13 s on 16 vCPUs (Intel Xeon).", "Together these used 16 vCPU-minutes."]}}